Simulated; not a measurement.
{"formula": "La(CN2)F", "space_group": "P2_1/m", "property": "band gap", "method": {"name": "HSE06, without phonons or spin–orbit coupling, but for the values that name the coupling", "program": "dft"}, "notes": ["Coordinates of k are in the reciprocal axes of the conventional cell."], "structure": {"cell": {"a": 5.4, "b": 3.984, "c": 6.476, "beta": 104.59}, "sites": [["La", "2e", 0.1846, 0.25, 0.2976], ["C", "2e", 0.3377, 0.25, 0.8173], ["N", "2e", 0.1526, 0.25, 0.8951], ["N", "2e", 0.5126, 0.25, 0.7278], ["F", "2e", 0.84, 0.25, 0.4739]], "relaxed_in": "r²SCAN", "starting_structure": "a calculated one from the Alexandria database"}, "values": {"band_gap_eV": 4.19, "gap_type": "indirect", "valence_top_at": "zone-boundary point k = (0.5, 0, −0.5)", "conduction_bottom_at": "zone-boundary point k = (0.5, 0, 0)", "least_direct_gap_eV": 4.48, "least_direct_gap_at": "zone-boundary point k = (0.5, 0, 0)", "band_gap_with_spin_orbit_eV": 4.19}, "ground_state": {"method": "r²SCAN", "program": "dft", "energy_above_hull_meV_per_atom": 0, "band_gap_eV": 3.38, "magnetic_order": "none"}, "notes_on_the_results": {"notes": ["Spin–orbit coupling doesn't change the gap in r²SCAN on this structure, and so is taken not to change HSE06's."], "on_the_method": {"known_error": "In our tests on ten ionic halides to which it gave 4 to 6 eV, HSE06 was 1.1 to 2.6 eV narrower than the measured band gap."}}, "run_times": {"this_property": ["HSE06 single point with band energies (10 atoms, 50 k-points, bands at 4 k-points): 13 s on 16 vCPUs (AMD EPYC).", "r²SCAN+SOC single point with band energies (10 atoms, 72 k-points, with a search for the band edges over many further k-points): 7 s on 16 vCPUs (AMD EPYC).", "Together these used 5.3 vCPU-minutes.", "Of these, the runs added for a study of the band edges with spin–orbit coupling (methods run: r²SCAN+SOC) used 1.9 vCPU-minutes.", "A calculation may also rest on runs that weren't added for it."]}}